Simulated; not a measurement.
{"solid": "Ni3Si2", "about": "A crystal that was tested as a rival to conductors in their atomic layer deposition. It may be unstable, or no solid at these temperatures. It was relaxed from 2 structures of databases, of which the lowest goes on, with no shaking. At least one start is another compound's, with an element replaced. No other forms were searched, so this needn't be the lowest or the usual one.", "method": "Plane-wave PAW DFT, with no Hubbard U or spin–orbit coupling. rev-vdW-DF2 made the structures, and the other functionals are single points on those. Each energy had a search for lower electronic states, and is extrapolated to no smearing. optB88-vdW is close kin to rev-vdW-DF2, so their agreement shows little, and RPBE has no dispersion, which leaves layered and molecular crystals strained or unbound. Every functional's thermal terms come from rev-vdW-DF2's harmonic phonons (by phonopy), at a fixed volume, with no electronic, magnetic or configurational entropy. Melting, sublimation and other changes of phase are ignored.", "lab_check": "Against 26 measured enthalpies of formation of silicides and aluminides, the mean absolute error was 0.032 eV an atom (5.9% of the mean size) in rev-vdW-DF2, 0.046 (8.6%) in r²SCAN+rVV10, 0.049 (9.1%) in optB88-vdW and 0.026 (4.8%) in RPBE. In rev-vdW-DF2, 226 differences between them of over 0.1 eV an atom (0.29 on average) were 15% off, and 100% had the right sign. So rev-vdW-DF2 met our pass mark (0.07 eV an atom and 15%, with differences under 50% off and 85% right in sign). Other solids weren't checked.", "formation_in_eV_an_atom": {"from": "solid Ni and solid Si", "static_energy": {"rev-vdW-DF2": -0.502, "r²SCAN+rVV10": -0.512, "optB88-vdW": -0.429, "RPBE": -0.49}, "agreement_on_that": "The methods agree on the sign, and range over 0.08 eV an atom, or 17% of their mean.", "enthalpy_at_298_K": {"rev-vdW-DF2": -0.504, "r²SCAN+rVV10": -0.514, "optB88-vdW": -0.431, "RPBE": -0.492}, "free_energy_at_200_°C": {"rev-vdW-DF2": -0.515, "r²SCAN+rVV10": -0.525, "optB88-vdW": -0.443, "RPBE": -0.503}, "free_energy_at_300_°C": {"rev-vdW-DF2": -0.518, "r²SCAN+rVV10": -0.528, "optB88-vdW": -0.445, "RPBE": -0.506}, "free_energy_at_400_°C": {"rev-vdW-DF2": -0.52, "r²SCAN+rVV10": -0.53, "optB88-vdW": -0.448, "RPBE": -0.508}}, "in_rev-vdW-DF2": {"space_group": "Cmcm (63)", "volume_in_Å³_an_atom": 11.38, "shortest_distances_in_Å": {"Ni–Ni": 2.498, "Ni–Si": 2.25, "Si–Si": 2.727}, "structure": {"cell": {"a_Å": 8.149, "b_Å": 8.149, "c_Å": 6.908, "alpha": 90.0, "beta": 90.0, "gamma": 82.892}, "fractional_positions": "Si 0.4084 0.5916 0.2500; Si 0.5916 0.4084 0.7500; Si 0.1565 0.8435 0.7500; Si 0.8435 0.1565 0.2500; Si 0.8094 0.4943 0.4598; Si 0.1906 0.5057 0.9598; Si 0.4943 0.8094 0.9598; Si 0.5057 0.1906 0.4598; Si 0.8094 0.4943 0.0402; Si 0.1906 0.5057 0.5402; Si 0.4943 0.8094 0.5402; Si 0.5057 0.1906 0.0402; Si 0.0625 0.1765 0.7500; Si 0.9375 0.8235 0.2500; Si 0.1765 0.0625 0.2500; Si 0.8235 0.9375 0.7500; Ni 0.0000 0.0000 0.5000; Ni 0.0000 0.0000 0.0000; Ni 0.7643 0.2357 0.5615; Ni 0.2357 0.7643 0.0615; Ni 0.7643 0.2357 0.9385; Ni 0.2357 0.7643 0.4385; Ni 0.6170 0.3830 0.2500; Ni 0.3830 0.6170 0.7500; Ni 0.6851 0.6769 0.7500; Ni 0.3149 0.3231 0.2500; Ni 0.6769 0.6851 0.2500; Ni 0.3231 0.3149 0.7500; Ni 0.9519 0.4439 0.7500; Ni 0.0481 0.5561 0.2500; Ni 0.4439 0.9519 0.2500; Ni 0.5561 0.0481 0.7500; Ni 0.0533 0.2909 0.4391; Ni 0.9467 0.7091 0.9391; Ni 0.2909 0.0533 0.9391; Ni 0.7091 0.9467 0.4391; Ni 0.0533 0.2909 0.0609; Ni 0.9467 0.7091 0.5609; Ni 0.2909 0.0533 0.5609; Ni 0.7091 0.9467 0.0609"}, "other_forms": [{"space_group": "Pnma (62)", "higher_by_eV_an_atom": 0.036}], "phonons": {"atoms_in_the_supercell": 80, "highest_in_cm⁻¹_with_no_LO–TO_splitting": 436, "zero_point_energy_in_eV_an_atom": 0.043, "entropy_at_298_K_in_J/K_a_mole_of_formula_units": 132.6}}, "run_times": ["rev-vdW-DF2 relaxation of a crystal, 2 runs (20 to 40 atoms): 24 to 27 s each on 16 vCPUs (AMD EPYC).", "rev-vdW-DF2 single point, with a search for lower electronic states, 2 runs (20 to 40 atoms): 27 to 65 s each on 16 vCPUs (AMD EPYC).", "r²SCAN+rVV10 single point, with a search for lower electronic states (40 atoms): 134 s on 16 vCPUs (AMD EPYC).", "optB88-vdW single point, with a search for lower electronic states (40 atoms): 65 s on 16 vCPUs (AMD EPYC).", "RPBE single point, with a search for lower electronic states (40 atoms): 57 s on 16 vCPUs (AMD EPYC).", "rev-vdW-DF2 forces for phonopy's finite displacements, in the DFT code (80 atoms): 705 s on 16 vCPUs (AMD EPYC)."]}